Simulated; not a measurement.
{"formula": "EuHgSnS4", "space_group": "Ama2", "property": "a calculation that gave no result", "of": {"calculation": "the electrons' response", "settings": {"functional": "hse06"}}, "method": {"name": "the electrons' response in HSE06, for the crystal as relaxed in r²SCAN+rVV10", "program": "dft"}, "notes": ["The remaining notes are on the crystal's structure and ground state.", "r²SCAN can make the volume of a compound of divalent Eu 5% too small.", "r²SCAN puts europium's filled 4f states too high, so the real gap may be much wider than r²SCAN's.", "The ground state's band edges weren't searched for again with spin–orbit coupling, so its gap with that may be too wide. The ground state's two gaps alone don't show whether spin–orbit coupling has inverted the bands.", "With spin–orbit coupling a gap in r²SCAN+rVV10 is usually too narrow, unless the bands are inverted, so it needn't be nearer the real one than the gap without.", "r²SCAN+rVV10 can choose the wrong magnetic order, or give one to a crystal that really has none."], "structure": {"cell": {"a": 10.251, "b": 10.302, "c": 6.617}, "sites": [["Eu", "4a", 0, 0, 0], ["Hg", "4b", 0.25, 0.176, 0.4616], ["Sn", "4b", 0.25, 0.2886, 0.9905], ["S", "4b", 0.25, 0.0832, 0.8024], ["S", "4b", 0.25, 0.4468, 0.7313], ["S", "8c", 0.0678, 0.2663, 0.2198]], "relaxed_in": "r²SCAN+rVV10", "starting_structure": "a calculated one from the Open Quantum Materials Database"}, "ground_state": {"method": "r²SCAN+rVV10", "program": "dft", "energy_above_hull_meV_per_atom": 62, "magnetic_order": "antiferromagnetic"}, "notes_on_the_results": {"notes": ["It was stopped before it finished."]}, "run_times": {"this_calculation": ["HSE06 single point (28 atoms, 16 k-points, spin-polarised): 2.3 min on 16 vCPUs (Intel Xeon).", "HSE06 DFPT permittivity and Born charges with their ground state, unfinished (28 atoms, 16 k-points, spin-polarised): 10 h on 32 vCPUs (AMD EPYC).", "Together these used 321 vCPU-hours."]}}